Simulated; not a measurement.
{"formula": "ZnSnAsP", "space_group": "I2_12_12_1", "property": "Seebeck coefficient against doping and temperature", "of": {"carriers": "holes"}, "method": {"name": "Boltzmann equation at a constant relaxation time, on r²SCAN's bands with spin–orbit coupling", "program": "The DFT code and BoltzTraP2 26.3.1", "known_error": "In our tests on 18 doped crystals with gaps under 1 eV in r²SCAN, it missed 76 measured coefficients by 24 μV/K in the median, and nine in ten by under 100."}, "notes": ["BoltzTraP2 interpolated the bands from 301 k-points that symmetry leaves distinct, and misses further points near the edges by about 1 meV.", "Each mass is that of one parabolic band with as many holes and the same conductivity or Seebeck coefficient. Those are of the holes alone, and count the undoped crystal's own among them.", "The values without an axis are for grains of all orientations side by side.", "While one sign of carrier conducts, the coefficient depends on how the relaxation time changes with energy, and not on its length. The second set of values has scattering in proportion to the density of states, which in doped crystals missed measurements by more, nearly always falling short, and sometimes had the wrong sign.", "Doping only moves the Fermi level in the static crystal's bands, which is crude at 10²¹ per cm³. Phonon drag and polarons are left out, and whether the crystal can be so doped or so heated isn't calculated."], "caution": "Some of these results are doubtful; see the notes after them.", "structure": {"cell": {"a": 5.737, "b": 5.766, "c": 11.557}, "sites": [["Zn", "4c", 0, 0.25, 0.1164], ["Sn", "4c", 0, 0.25, 0.6236], ["As", "4a", 0.779, 0, 0.25], ["P", "4b", 0.25, 0.0169, 0]], "relaxed_in": "r²SCAN", "starting_structure": "a calculated one, made by putting other elements into a structure from the Materials Project or the Crystallography Open Database and relaxing it with the learned potential PET-OMat"}, "values": {"net_doping_per_cm3": [1e+18, 1e+19, 1e+20, 1e+21], "seebeck_coefficient_microvolt_per_K": {"300 K": [446, 260, 117, 42], "600 K": [577, 382, 205, 79], "900 K": [476, 451, 265, 111]}, "seebeck_coefficient_with_scattering_by_density_of_states_microvolt_per_K": {"300 K": [322, 157, 58, 23], "600 K": [447, 276, 122, 44], "900 K": [-369, 287, 177, 63]}, "seebeck_coefficient_by_axis_microvolt_per_K": {"a": {"300 K": [449, 261, 117, 42], "600 K": [578, 383, 206, 80], "900 K": [474, 452, 266, 112]}, "b": {"300 K": [438, 257, 118, 43], "600 K": [576, 381, 205, 80], "900 K": [476, 451, 265, 112]}, "c": {"300 K": [451, 262, 117, 41], "600 K": [577, 382, 205, 78], "900 K": [476, 451, 264, 110]}}, "conductivity_over_relaxation_time_1e18_per_ohm_m_s": {"300 K": [0.066, 0.64, 6.0, 56], "600 K": [0.06, 0.6, 5.9, 56], "900 K": [0.07, 0.58, 5.7, 55]}, "conductivity_over_relaxation_time_by_axis_1e18_per_ohm_m_s": {"a": {"300 K": [0.066, 0.65, 6.0, 58], "600 K": [0.061, 0.61, 5.9, 57], "900 K": [0.07, 0.59, 5.8, 56]}, "b": {"300 K": [0.071, 0.67, 6.2, 58], "600 K": [0.063, 0.62, 6.1, 58], "900 K": [0.072, 0.6, 5.9, 57]}, "c": {"300 K": [0.062, 0.61, 5.7, 54], "600 K": [0.058, 0.57, 5.6, 53], "900 K": [0.066, 0.55, 5.5, 52]}}, "undoped_seebeck_coefficient_microvolt_per_K": {"600 K": -406, "900 K": -256}, "undoped_seebeck_coefficient_with_scattering_by_density_of_states_microvolt_per_K": {"600 K": -574, "900 K": -376}, "undoped_seebeck_coefficient_by_axis_microvolt_per_K": {"a": {"600 K": -408, "900 K": -260}, "b": {"600 K": -404, "900 K": -255}, "c": {"600 K": -405, "900 K": -252}}, "undoped_conductivity_over_relaxation_time_1e18_per_ohm_m_s": {"600 K": 0.0032, "900 K": 0.059}, "undoped_conductivity_over_relaxation_time_by_axis_1e18_per_ohm_m_s": {"a": {"600 K": 0.0033, "900 K": 0.061}, "b": {"600 K": 0.0033, "900 K": 0.061}, "c": {"600 K": 0.0031, "900 K": 0.056}}, "undoped_carriers_of_each_sign_per_cm3": {"600 K": 8000000000000000.0, "900 K": 2e+17}, "fermi_level_below_the_valence_band_top_eV": {"300 K": [-0.05, 0.01, 0.11, 0.35], "600 K": [-0.19, -0.07, 0.08, 0.34], "900 K": [-0.35, -0.17, 0.03, 0.32]}, "conductivity_mass_in_electron_masses": {"300 K": [0.43, 0.44, 0.47, 0.5], "600 K": [0.47, 0.47, 0.48, 0.5], "900 K": [0.48, 0.49, 0.49, 0.51]}, "seebeck_mass_in_electron_masses": {"300 K": [0.69, 0.74, 0.94, 1.4], "600 K": [0.96, 0.97, 1.1, 1.4], "900 K": [1.1, 1.1, 1.2, 1.4]}, "highest_power_factor_over_relaxation_time_1e10_W_per_m_K2_s": {"300 K": 11, "600 K": 36, "900 K": 68}, "doping_at_that_power_factor_per_cm3": {"300 K": 6e+20, "600 K": 7e+20, "900 K": 9e+20}, "seebeck_coefficient_at_that_power_factor_microvolt_per_K": {"300 K": 57, "600 K": 97, "900 K": 120}, "with_a_coefficient_of_at_least_100_microvolt_per_K": {"highest_power_factor_over_relaxation_time_1e10_W_per_m_K2_s": {"300 K": 8.8, "600 K": 36}, "doping_at_that_power_factor_per_cm3": {"300 K": 1e+20, "600 K": 6e+20}, "seebeck_coefficient_at_that_power_factor_microvolt_per_K": {"300 K": 101, "600 K": 101}}, "gap_of_these_bands_eV": 0.7}, "ground_state": {"method": "r²SCAN", "program": "dft", "energy_above_hull_meV_per_atom": 5, "magnetic_order": "none"}, "notes_on_the_results": {"notes": ["The undoped crystal's own electrons and holes change the coefficient by 10 μV/K or more up to 10¹⁸ per cm³ at 900 K, and the second set's often at heavier doping and lower temperature too. Those values hang on the gap, and on giving electrons and holes the same relaxation time. r²SCAN usually makes a gap too narrow. HSE06 gives these bands a gap of 1.13 eV.", "The bands have a gap of 0.70 eV, against a gap of 0.76 eV without spin–orbit coupling.", "Within 0.3 eV of their top, the valence bands have maxima at Γ (one valley), at Γ (one valley, 0.03 eV lower) and at Γ (one valley, 0.22 eV lower).", "The undoped values hang on the gap, and the coefficient above all on the assumption that electrons and holes have the same relaxation time. At 600 K they hold only for a perfect crystal, since a real one's defects can outnumber so few carriers. At 300 K the gap is too wide for the sums to give them.", "The highest power factor is sought among the dopings of 10¹⁷ to 10²¹ per cm³ that give the coefficient the carriers' own sign, and leave the Fermi level within 0.5 eV of the gap. At 300 and 600 K its coefficient is under 100 μV/K in size, so the carriers' own conduction of heat would leave a poor thermoelectric.", "The remaining notes are on the crystal's structure and ground state.", "At its size, the gap in r²SCAN is typically 20 to 40% too narrow, by our tests, and can be under half the real one."]}, "run_times": {"this_property": ["r²SCAN+SOC single point with band energies, 4 runs (8 atoms, 96 k-points): from 10 s (bands at 25 k-points) to 42 s (bands at 135 k-points) on 16 vCPUs (AMD EPYC), summing to 1.8 min.", "BoltzTraP2, band interpolation and Boltzmann transport (8 atoms, 14 bands, 301 irreducible k-points): 15 s on 4 vCPUs (AMD EPYC).", "BoltzTraP2, band interpolation and search for valleys (8 atoms, 14 bands, 301 irreducible k-points): 13 s on 4 vCPUs (AMD EPYC).", "Together these used 31 vCPU-minutes."]}}